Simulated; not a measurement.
{"material": "amorphous Zn₅₂Sn₄₈ oxide", "family": "amorphous oxide semiconductors", "design": {"base": "Sn", "second": "Zn", "second_percent": 52, "third": null, "third_percent": 0, "fourth": null, "fourth_percent": 0}, "nominal_atomic_percent": {"O": 59.68, "Sn": 19.35, "Zn": 20.97}, "method": "The learned potential PET-MAD-S 1.6 cooled 6 melts of about 100 atoms (starting temperature 3200 to 3700 K) at 70 to 81 K/ps, with its pressure corrected to DFT's, to 45% of their starting temperature, and then to 300 K in a few ps. r²SCAN+rVV10 then relaxed each glass's atoms and volume at 0 K. Springs kept the hot anions from pairing. So fast a quench leaves more disorder than a real glass has, and the composition may really crystallise or unmix. VASP then calculated the cells in r²SCAN+rVV10 at one k-point, without spin. A cell counts as relaxed if no force is over 0.15 eV/Å. A learned potential proposes how the ions follow a strain or a field, and directions in which it slides are pinned. That can leave one cell's modulus a fifth too high. The moduli are Voigt's averages, an upper bound. Neighbours are counted within 1.32 times the cation's usual distance to its three nearest anions, and their means are over the cations. The mean bond length averages each kind of bond's median. The formation energy is from the elements' crystals and molecules, whose runs had their own cutoff and k-meshes, with no correction. The electrons' responses are plain r²SCAN's. ε∞ is from our DFT code, by perturbation theory on a 3×3×3 mesh, with the cells as VASP had relaxed them. The ions' part of κ is VASP's, with Born charges from a finite field at one k-point. The spectrum is VASP's, of independent electrons on a 3×3×3 mesh, with the empty bands raised by HSE06's shift. Tauc's line is fitted where α is 30,000 to 200,000 per cm, and no gap is given where it ends well below the cells' lowest transitions. The index is at 633 nm, from our DFT code's ε∞, with that spectrum's dispersion.", "check_against_measurements": {"summary": "Against measurements on dense films and bulk glasses of oxides and oxynitrides, this method's mean error, and its root-mean-square error in a change, were: density 1% low and 5% (45 cases); Young's modulus 18% low and 21% (29 cases); index 1% high and 3% (34 cases); dielectric constant κ 3% low and 37% (76 cases); Tauc gap 13% low and 23% (31 cases, and 1 with no value). Over amorphous materials of all sorts, they were 1% high and 2% for 50 bond lengths, and 1% high and 13% for 53 coordination numbers. No formation energy or thermal conductivity was compared. Those cases had ε∞ from VASP's finite field at one k-point, so the index and κ with our DFT code's ε∞ haven't been compared with measurements.", "properties": {"density": {"bar": "met", "least_change_taken_as_resolved": "12%"}, "Young's modulus": {"bar": "missed, with an error in a change of 21% (23% among films), against a bar of 11% and 64% for predicting no change", "least_change_taken_as_resolved": "26%"}, "refractive index": {"bar": "missed, with an error in a change of 4.1% among films, against a bar of 3.5% and 19% for predicting no change", "least_change_taken_as_resolved": "7%"}, "dielectric constant κ": {"bar": "missed, with an error in a change of 37% (45% among films), against a bar of 15% and 90% for predicting no change", "least_change_taken_as_resolved": "57%"}, "mean bond length": {"bar": "missed, with an error in a change of 2.7% among films, against a bar of 2% and 22% for predicting no change", "least_change_taken_as_resolved": "4%"}, "mean coordination number": {"bar": "missed, with an error in a change of 13% (15% among films), against a bar of 10% and 69% for predicting no change", "least_change_taken_as_resolved": "17%"}}}, "density_g_per_cm3": {"mean": 6.224, "standard_error": 0.039, "cells": 6}, "youngs_modulus_gpa": {"mean": 119.125, "standard_error": 2.972, "cells": 6}, "refractive_index": {"mean": 2.132, "standard_error": 0.011, "cells": 4}, "static_dielectric_constant": {"mean": 14.213, "standard_error": 0.263, "cells": 4}, "mean_coordination": {"mean": 5.116, "standard_error": 0.05, "cells": 6}, "mean_bond_length_angstrom": {"mean": 2.038, "standard_error": 0.002, "cells": 6}, "formation_energy_ev_per_atom": {"mean": -1.687, "standard_error": 0.007, "cells": 6}, "reuss_lower_bound_on_youngs_modulus_gpa": 113.093, "neighbours": {"O": {"Sn": {"number": 1.883, "median_distance_angstrom": 2.062}, "Zn": {"number": 1.575, "median_distance_angstrom": 2.01}}, "Sn": {"O": {"number": 5.81, "median_distance_angstrom": 2.062}}, "Zn": {"O": {"number": 4.476, "median_distance_angstrom": 2.01}}}, "notes_on_the_results": {"remarks": ["HSE06's highest filled and lowest empty levels at Γ, which may be a defect's, lie 2.34, 2.37, 2.26, 1.95 eV apart in the cells. It puts the six levels on each side of the gap 1.20 eV further apart, on average, than r²SCAN does.", "No Tauc gap is given, since the fitted line ends below the cells' lowest transitions.", "The cells' own indices are 2.138, 2.110, 2.123, 2.159, and those cells' mean density is 6.215 g/cm³."]}, "run_times": ["r²SCAN response to a field in our DFT code, 4 runs (99 to 102 atoms): 26 to 38 s each on one H100."]}